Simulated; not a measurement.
{"formula": "AuF2", "space_group": "Cmce", "property": "relaxed structure and formation energy", "method": {"name": "r²SCAN+rVV10", "program": "dft", "known_error": "On layered crystals in our tests, it missed measured formation enthalpies by 0.08 eV per atom and volumes by 1.9% on average; but in 131 F-rich crystals, r²SCAN+rVV10, mostly without a U, made every volume smaller than the measured one, by 6% on average. Its competing phases and elements may have used any of our builds. Put on one zero, their energies agreed within 0.13 meV per atom in nine of ten, but about one magnetic run in fifty ended in another state."}, "notes": ["The values with spin–orbit coupling rest on a further run, with no atom moved and the spins started along c. All the others leave it out.", "The hull is built from a list of measured and predicted phases of these elements, in the same method. Most of those were relaxed by a learned potential and then loosely by DFT, which in a few left the potential's cell as it was.", "In our tests the cohesive energies of 22 transition metals missed by 0.4 eV per atom on average, and a compound carries its elements' errors in proportion.", "The formation energy is relative to fcc Au and F₂ molecules.", "Without a U, the gap in r²SCAN+rVV10 of a compound with moments on an open d shell can be several times too narrow.", "With spin–orbit coupling a gap in r²SCAN+rVV10 is usually too narrow, so it needn't be nearer the real one than the gap without.", "r²SCAN+rVV10 can choose the wrong magnetic order, or give one to a crystal that really has none."], "values": {"formation_energy_eV_per_atom": -0.971, "energy_above_hull_meV_per_atom": 71, "cohesive_energy_eV_per_atom": 2.83, "band_gap_eV": 0.71, "gap_is_direct": false, "least_direct_gap_eV": 0.98, "density_g_per_cm3": 8.77, "volume_Å3_per_atom": 14.83, "magnetic_order": "antiferromagnetic", "kind_of_order_is_decided_in_this_method": true, "net_moment_μB_per_formula_unit": 0.0, "formation_energy_with_spin_orbit_eV_per_atom": -0.975, "band_gap_with_spin_orbit_eV": 0.59, "dimensions_of_bonding": 2, "is_polar": false, "nearest_neighbours_Å": {"Au–F": 2.1}, "neighbours": {"Au": "4 F at 2.10 Å [AuF₄ square]", "F": "2 Au at 2.10 Å (137° apart)"}, "shortest_distances_of_other_pairs_Å": {"Au–Au": 3.9}, "lowest_mixture_of_other_formulas": [{"formula": "Au3F8", "space_group": "P2_1/c", "share_of_atoms": 0.917, "formation_energy_eV_per_atom": -1.137, "structure_is_from": "the Materials Project"}, {"formula": "Au", "share_of_atoms": 0.083}], "energy_above_that_mixture_meV_per_atom": 71}, "structure": {"cell": {"a": 5.908, "b": 5.921, "c": 5.088}, "sites": [["Au", "4a", 0, 0, 0], ["F", "8e", 0.25, 0.1308, 0.25]], "relaxed_in": "r²SCAN+rVV10", "before_relaxation": {"source": "a calculated one from the Alexandria database", "space_group": "P2_1/c", "cell": {"a": 4.319, "b": 5.345, "c": 5.964, "beta": 132.08}, "sites": [["Au", "2a", 0, 0, 0], ["F", "4e", 0.2169, 0.2465, 0.3583]]}}, "notes_on_the_results": {"notes": ["DFT reaches this structure both by itself and after a learned potential has taken the relaxation's first steps. No distortion of lower symmetry was looked for, except any that an order of spins or orbitals brings, so the crystal may be unstable against one.", "The crystal's relaxation began in space group P2_1/c with 6 atoms in the primitive cell, and ended within 0.03 Å of the higher symmetry of space group Cmce.", "Through its 4 F, Au shares corners with 4 Au (Au–F–Au 137°).", "The strongest bonds, judged by their lengths, form layers, and the shortest contact between those is F–F at 2.91 Å.", "No other structure of this formula was found to lie lower.", "The band gap is indirect, from the zone-boundary point k = (0, 0, 0.5) to a point near k = (0.5, 0, 0.5). The least direct gap lies at the zone-boundary point k = (0.5, 0.5, 0.5). Here k is in the reciprocal axes of the conventional cell."]}, "run_times": {"relaxation_and_ground_state": ["The learned potential PET-MAD, first guess at the structure, which DFT may not use (6 atoms): 14 s on 4 vCPUs (AMD EPYC).", "r²SCAN+rVV10 single point, 13 runs (6 atoms): from 6 s (240 k-points, light settings) to 12 s (200 k-points, spin-polarised, light settings) on 4 vCPUs (AMD EPYC), summing to 1.9 min.", "r²SCAN+rVV10 single point, 12 runs (spin-polarised, light settings): from 5 s (12 atoms, 108 k-points) to 11 s (24 atoms, 60 k-points) on 16 vCPUs (AMD EPYC), summing to 88 s.", "r²SCAN+rVV10 relaxation, 13 runs (6 atoms): from 8 s (160 k-points, spin-polarised, 2 steps) to 33 s (980 k-points, spin-polarised, 7 steps) on 16 vCPUs (AMD EPYC), summing to 3.6 min.", "r²SCAN+rVV10 relaxation (6 atoms, 160 k-points, 5 steps): 9 s on 4 vCPUs (AMD EPYC).", "r²SCAN+rVV10 single point with band energies, 3 runs (6 atoms, 500 k-points, spin-polarised): from 8 s (bands at 47 k-points) to 11 s (bands at 395 k-points) on 16 vCPUs (AMD EPYC), summing to 27 s.", "r²SCAN+rVV10 single point with band energies (6 atoms, 144 k-points, bands at 13 k-points, spin-polarised): 12 s on 4 vCPUs (AMD EPYC).", "r²SCAN+rVV10+SOC single point with band energies, 2 runs (6 atoms, 144 k-points): 8 s (bands at 13 k-points) and 10 s (with a search for the band edges over many further k-points) on 16 vCPUs (AMD EPYC).", "Together these used 1.7 vCPU-hours."]}}